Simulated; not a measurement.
{"film": "amorphous LaAlO₃", "guest": "Cu", "charge": "0", "method": "Plane-wave PAW DFT in our DFT code, at Γ, in fixed periodic cells with one added atom of the guest. Many starts were proposed by a learned potential, and r²SCAN found every structure here, with a cutoff of 330 eV, coarse grids and a held total spin. Energies are single points at those structures, with a free spin and the program's search for lower electronic states, in r²SCAN, r²SCAN+rVV10 and PBEsol at 570 eV, and in HSE06 and DD-PBE0 at 510 eV. (The cutoffs are smooth, and the program's warnings quote their upper ends, 10% higher.) Another method may prefer another site, spin or path than r²SCAN's. DD-PBE0 is PBE0 with 1/ε∞ of exact exchange, here 0.29. A full shell with a wide gap was tested for a magnetic state only in r²SCAN. There is no spin–orbit coupling, and no thermal or zero-point term. A cell's highest filled and lowest empty Kohn–Sham levels are given where they lie at the guest, shifted for its images, which can put them outside the gap.", "cells": "The film is modelled by 6 periodic cells, with no surface, which were chosen from 8 for a low energy and a wide gap. First the learned potential PET-MAD-S 1.6 quenched them from the melt at a median rate of about 60 K/ps, with springs to keep hot anions from pairing. r²SCAN, in an earlier build of our DFT code, then aged each by keeping whichever of over 100 local disturbances lowered it, and r²SCAN+rVV10 relaxed it to zero stress. This record uses 2 of them.", "check_against_measurements": "This film and charge haven't been checked. In the method's main check, which it missed, singly charged ions' barriers in SiO₂ and As₂Se₃ were about a quarter too low. Six looser comparisons were from 56% too low to 31% too high, and four disputed or doubtful measurements were missed by factors of 2 to 9.", "known_errors": "Cells' barriers scatter by a median 21% of their mean. A missed chain leaves a barrier too high, and a missed site too low. Searched twice as hard from another seed, 11 barriers under 2.8 eV moved by a mean of 7% (37% at worst). Higher ones are usually too high: 11 moved by a mean of 12% (39% at worst), mostly downwards. The RPA, at r²SCAN's structures, differed from 113 full shells' barriers by a mean of 4%, and VASP's r²SCAN from 14 barriers by 1%. In cells four times as large, 9 barriers at charge +1 moved by a mean of 1.4%, and 3 other saddles weren't found again. Real films have rarer and deeper traps, and other defects, than a few small cells do.", "film_alone": {"atoms_in_a_cell": {"Al": 21, "La": 21, "O": 63}, "density_g_per_cm3": 4.99, "r²SCAN_permittivity_at_Γ_as_a_median_of_three_cells": {"static": 16.14, "optical": 3.48}, "gap_at_Γ_eV": {"r²SCAN": 4.15, "r²SCAN+rVV10": 4.06, "PBEsol": 3.61, "HSE06": 5.2, "DD-PBE0": 6.3}}, "definitions": "A cell's barrier is the highest top on the lowest chain of hops found that takes the guest from its lowest site to a site at least 10 Å away, and counts from the lowest site. The search, in r²SCAN, pulled the guest from the low sites in many directions, ran elastic bands between some of them, converged the saddles that mattered, and relaxed to both sides of each. The other methods were run only at the first site and r²SCAN's one or two highest tops, so they can miss their own highest. It's that atom's own barrier, with no field and no other defect. The charge is the whole cell's, and the barrier has no correction for its images. The film's strain energy is that of its atoms as they stand, with the guest taken away, over the untouched film. Its lasting change compares the last site with the first, each emptied and relaxed. Two of the film's atoms count as bonded up to 0.33 Å over their covalent radii's sum, unless both are Si, Ge, B or P and they share two or more N, O or C neighbours. A bond is listed as broken or made only if their distance also changes by over 0.5 Å, and a metal's contacts with metals, Si or Ge aren't listed.", "this_charge's_mean_energy_over_the_stablest_at_mid-gap_eV": {"r²SCAN": 1.64, "HSE06": 1.9}, "mean_barrier_eV": {"r²SCAN": 1.48, "r²SCAN+rVV10": 1.49, "PBEsol": 1.26, "HSE06": 1.44, "DD-PBE0": 1.46}, "methods_spread_percent_of_r²SCAN's": 16, "methods_agree_on_the_cells'_order": true, "rates": {"about": "log₁₀ of the rate a second of such a move, from each method's mean barrier, with an assumed prefactor of 10¹³ a second, no field, and the film and the charge unchanged. An error of 0.2 eV is 1.5 powers of ten at 400 °C.", "100 °C": {"r²SCAN": -7.0, "r²SCAN+rVV10": -7.1, "PBEsol": -4.0, "HSE06": -6.4, "DD-PBE0": -6.7, "r²SCAN's_slowest_and_fastest_cells": [-7.4, -6.6]}, "400 °C": {"r²SCAN": 1.9, "r²SCAN+rVV10": 1.8, "PBEsol": 3.6, "HSE06": 2.2, "DD-PBE0": 2.1, "r²SCAN's_slowest_and_fastest_cells": [1.7, 2.1]}}, "by_cell": {"cell 1": {"search": "356 pulls and 15 bands met 109 sites and 42 converged saddles, in 13,772 force calls, of which the last 4,017 gained little or nothing. It had gone on from a lower site that was found after it first ended.", "barrier_eV": {"r²SCAN": 1.45, "r²SCAN+rVV10": 1.48, "PBEsol": 1.08, "HSE06": 1.38, "DD-PBE0": 1.42}, "r²SCAN": {"lowest_site": {"film's_bonds_changed": {"broken": {"Al–O": 1, "La–O": 8}, "made": {"La–O": 13}}, "neighbours_Å": "O 1.94, O 2.11", "guest's_Bader_charge_e": 0.16, "cell's_moment_μB": 1.0, "guest's_Hirshfeld_moment_μB": 0.31, "highest_filled_level": {"over_the_film's_valence_edge_eV": 2.94, "share_on_the_guest": 0.44}, "film's_strain_energy_eV": 1.0, "atoms_within_3.6_Å_of_the_guest_xyz": "O -0.89 -1.20 -1.24; O -0.05 0.07 2.11; Al 1.46 -0.82 2.13; O 1.84 -1.84 0.79; O -1.32 1.68 -2.37; O -1.28 2.64 1.33; Al -1.77 -2.63 -0.76; O -3.23 0.51 -0.16; La 0.88 2.65 1.74; La 0.62 -0.88 -3.13; O 2.63 0.48 1.98; La -2.29 -0.74 2.36; La 3.40 -0.15 -0.28"}, "highest_top": {"distance_from_the_lowest_site_Å": 4.6, "film's_bonds_changed_since_then": {"broken": {"La–O": 13}, "made": {"Al–O": 1, "La–O": 8}}, "neighbours_Å": "O 1.95, O 2.03, La 2.80, La 2.87", "guest's_Bader_charge_e": 0.18, "cell's_moment_μB": 1.0, "guest's_Hirshfeld_moment_μB": 0.31, "highest_filled_level": {"over_the_film's_valence_edge_eV": 3.03, "share_on_the_guest": 0.38}, "film's_strain_energy_eV": 1.55, "atoms_within_3.6_Å_of_the_guest_xyz": "O 1.92 -0.17 -0.25; O -1.46 1.39 0.28; La -1.12 -1.00 -2.36; Al -1.98 0.82 1.86; La 1.71 0.52 2.25; O -1.71 -2.33 -0.45; Al -0.68 2.98 0.27; O -0.62 0.59 2.98; Al 2.34 -0.68 -1.97; O 0.79 3.04 -0.61; O 0.99 -0.58 -3.09; O -2.80 -0.67 1.74"}, "hops": [{"top_eV": 1.35, "neighbours_at_the_top_Å": "O 1.92, O 2.02, O 2.27, La 2.78, La 3.45", "next_site_eV": 0.1, "neighbours_there_Å": "O 1.82, O 1.88, O 2.52", "guest_moves_Å": 2.0, "film's_largest_move_Å": 2.9}, {"top_eV": 1.1, "neighbours_at_the_top_Å": "O 1.85, O 1.89, O 2.25, O 2.33, La 2.73, La 2.82", "next_site_eV": 0.63, "neighbours_there_Å": "O 1.92, O 1.93, O 2.13, O 2.52, La 2.68", "guest_moves_Å": 3.8, "film's_largest_move_Å": 0.6, "lesser_sites_passed": 1}, {"top_eV": 0.79, "neighbours_at_the_top_Å": "O 1.93, O 2.11, O 2.17, La 2.73", "next_site_eV": 0.34, "neighbours_there_Å": "O 1.99, O 2.10, La 2.96, La 3.06, La 3.21", "guest_moves_Å": 1.2, "film's_largest_move_Å": 0.4, "lesser_sites_passed": 1}, {"top_eV": 1.45, "neighbours_at_the_top_Å": "O 1.95, O 2.03, La 2.80, La 2.87", "next_site_eV": 0.82, "neighbours_there_Å": "O 1.97, O 1.99, La 2.81, La 2.88, La 2.96, La 3.10", "guest_moves_Å": 4.7, "film's_largest_move_Å": 1.3, "lesser_sites_passed": 3}, {"top_eV": 1.32, "neighbours_at_the_top_Å": "O 1.90, O 1.90, O 2.33, La 2.84, La 2.91", "next_site_eV": 0.05, "neighbours_there_Å": "O 1.89, O 1.99, O 2.08, La 3.17", "guest_moves_Å": 3.4, "film's_largest_move_Å": 0.8, "lesser_sites_passed": 3}, {"top_eV": 0.98, "neighbours_at_the_top_Å": "O 1.92, O 2.17, O 2.17, O 2.51, La 2.75", "next_site_eV": 0.85, "neighbours_there_Å": "O 1.85, O 1.92, O 2.11, La 2.79, La 2.82", "guest_moves_Å": 2.5, "film's_largest_move_Å": 0.5, "lesser_sites_passed": 1}], "film's_bonds_changed_at_the_end": {"broken": {"Al–O": 1, "La–O": 14}, "made": {"Al–O": 1, "La–O": 9}}, "lasting_change_in_the_film_eV": -0.44}}, "cell 2": {"search": "421 pulls and 15 bands met 110 sites and 41 converged saddles, in 15,499 force calls, of which the last 3,895 gained little or nothing.", "barrier_eV": {"r²SCAN": 1.51, "r²SCAN+rVV10": 1.49, "PBEsol": 1.44, "HSE06": 1.5, "DD-PBE0": 1.5}, "r²SCAN": {"lowest_site": {"film's_bonds_changed": {"broken": {"La–O": 1}, "made": {"La–O": 1}}, "neighbours_Å": "O 1.89, O 1.93, Al 3.12, La 3.36", "guest's_Bader_charge_e": 0.16, "cell's_moment_μB": 1.0, "guest's_Hirshfeld_moment_μB": 0.27, "highest_filled_level": {"over_the_film's_valence_edge_eV": 3.25, "share_on_the_guest": 0.35}, "film's_strain_energy_eV": 0.79, "atoms_within_3.6_Å_of_the_guest_xyz": "O -1.41 -0.27 -1.23; O 1.68 0.90 0.29; Al 2.39 -0.57 1.03; Al -0.57 -0.97 -2.60; O 1.45 -1.48 2.21; O -2.69 1.27 0.69; Al -1.90 1.08 2.22; O -0.43 1.98 2.40; La 2.14 1.31 -2.10; La -2.98 -1.43 0.35; O -0.06 -2.59 -2.08; La 0.54 -3.25 0.68; O 2.81 -1.85 -0.11; La -2.35 1.96 -1.51; La 0.56 3.28 0.80; O 0.96 -0.52 -3.37"}, "highest_top": {"distance_from_the_lowest_site_Å": 10.3, "film's_bonds_changed_since_then": {"broken": {"La–O": 3}, "made": {"La–O": 4}}, "neighbours_Å": "O 1.92, O 1.94, O 2.32, La 2.75", "guest's_Bader_charge_e": 0.59, "cell's_moment_μB": 1.0, "guest's_Hirshfeld_moment_μB": 0.01, "film's_strain_energy_eV": 2.09, "atoms_within_3.6_Å_of_the_guest_xyz": "O 1.42 -1.17 0.56; O -0.27 1.91 -0.22; O -2.09 -0.44 -0.91; Al -2.47 -0.71 0.74; O -1.29 -1.87 1.50; La 2.06 -0.43 -1.77; La -0.41 1.81 2.13; Al 1.99 -0.80 2.19; O -2.61 0.89 1.49; La -1.61 1.69 -2.15; O -0.18 -0.17 -3.19; O 0.96 0.30 3.14; O 2.85 1.51 -0.72; O -0.17 -3.06 -1.32"}, "hops": [{"top_eV": 1.18, "top_is": "the highest point of a pull or a band, as no saddle converged", "neighbours_at_the_top_Å": "O 1.88, O 1.98, O 2.57", "next_site_eV": 0.81, "neighbours_there_Å": "O 1.89, O 2.10, O 2.26, La 2.74, Al 2.93", "guest_moves_Å": 3.6, "film's_largest_move_Å": 0.8}, {"top_eV": 1.34, "top_is": "the highest point of a pull or a band, as no saddle converged", "neighbours_at_the_top_Å": "O 1.97, O 2.02, Al 2.41, O 2.49, Al 2.61", "next_site_eV": 0.07, "neighbours_there_Å": "O 1.89, O 2.23, Al 2.97, La 3.01, La 3.04", "guest_moves_Å": 3.7, "film's_largest_move_Å": 1.2, "lesser_sites_passed": 1}, {"top_eV": 1.42, "neighbours_at_the_top_Å": "O 1.81, O 1.92, O 2.18, La 2.92", "next_site_eV": 1.12, "neighbours_there_Å": "O 1.87, O 2.00, O 2.18, La 2.71", "guest_moves_Å": 3.7, "film's_largest_move_Å": 1.1, "lesser_sites_passed": 2}, {"top_eV": 1.4, "neighbours_at_the_top_Å": "O 1.89, O 2.28, La 2.70, Al 2.86", "next_site_eV": 0.16, "neighbours_there_Å": "O 1.92, O 2.00, La 3.02, La 3.04", "guest_moves_Å": 3.1, "film's_largest_move_Å": 0.8, "lesser_sites_passed": 1}, {"top_eV": 1.22, "neighbours_at_the_top_Å": "O 1.89, O 2.15, O 2.47, La 2.71", "next_site_eV": 0.83, "neighbours_there_Å": "O 1.79, O 1.80", "guest_moves_Å": 3.3, "film's_largest_move_Å": 0.5}, {"top_eV": 1.51, "neighbours_at_the_top_Å": "O 1.92, O 1.94, O 2.32, La 2.75", "next_site_eV": 1.2, "neighbours_there_Å": "O 1.88, O 1.95, O 2.15, O 2.29, La 3.38", "guest_moves_Å": 3.2, "film's_largest_move_Å": 0.9, "lesser_sites_passed": 1}], "film's_bonds_changed_at_the_end": {"broken": {"La–O": 4}, "made": {"La–O": 4}}, "lasting_change_in_the_film_eV": 0.37}}}, "doubts": ["Some of these results are doubtful; see the notes after them."], "notes_on_the_results": {"doubts": ["At the highest top in cell 2, in r²SCAN, r²SCAN+rVV10, PBEsol, HSE06 and DD-PBE0, an electron lies in the film, away from the guest."]}, "run_times": ["further relaxations at one charge, in r²SCAN at the searches' cutoff, in our DFT code, 2 runs (106 atoms): 120 to 131 s each on one H200.", "a stretch of the search for hops, in r²SCAN at the searches' cutoff, in our DFT code, 2 runs (106 atoms): 1,147 to 3,210 s each on one H200.", "bands that could complete a lower chain, in r²SCAN at the searches' cutoff, in our DFT code, 2 runs (106 atoms): 44 to 107 s each on one H100.", "relaxations of the film with the guest taken out, in r²SCAN at the searches' cutoff, in our DFT code, 3 runs (105 atoms): 215 to 538 s each on 4 vCPUs (AMD EPYC, AMD EPYC 9755).", "single points in r²SCAN, with the search for lower states, in our DFT code, 8 runs (105 to 106 atoms): 77 to 1,187 s each on 8 vCPUs (AMD EPYC, AMD EPYC 9755).", "a stretch of the search for hops, in r²SCAN at the searches' cutoff, in our DFT code (106 atoms): 1,582 s on one H100.", "single points in r²SCAN, then r²SCAN+rVV10, then PBEsol, with the search for lower states, in our DFT code, 6 runs (106 atoms): 266 to 417 s each on 8 vCPUs (AMD EPYC, AMD EPYC 9755).", "single points in HSE06, then DD-PBE0, with the search for lower states, in our DFT code, 3 runs (106 atoms): 36 to 47 s each on one H100.", "single points in HSE06, then DD-PBE0, with the search for lower states, in our DFT code, 3 runs (106 atoms): 31 to 39 s each on one H200."]}